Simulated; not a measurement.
{"formula": "Co2PdSe6", "space_group": "C2/m", "property": "relaxed structure and formation energy", "method": {"name": "r²SCAN+rVV10", "program": "dft", "known_error": "On layered crystals in our tests, it missed measured formation enthalpies by 0.08 eV per atom and volumes by 1.9% on average. Its competing phases and elements may have used any of our builds. Put on one zero, their energies agreed within 0.13 meV per atom in nine of ten, but about one magnetic run in fifty ended in another state."}, "notes": ["A learned potential took the relaxation's first steps, and DFT finished it. No distortion of lower symmetry was looked for, except any that an order of spins or orbitals brings, so the crystal may be unstable against one.", "The hull is built from a list of measured and predicted phases of these elements, in the same method. Most of those were relaxed by a learned potential and then loosely by DFT, which in a few left the potential's cell as it was.", "In our tests the cohesive energies of 22 transition metals missed by 0.4 eV per atom on average, and a compound carries its elements' errors in proportion.", "The states at the Fermi level are averaged over about 0.1 eV.", "A label such as Se1 counts that element's sites, in the structure's order.", "Our list of phases has no other structure of this formula, so none was compared."], "caution": "Some of these results are doubtful; see the notes after them.", "structure": {"cell": {"a": 10.46, "b": 3.661, "c": 10.525, "beta": 118.37}, "sites": [["Co", "4i", 0.3328, 0, 0.6611], ["Pd", "2a", 0, 0, 0], ["Se", "4i", 0.11, 0, 0.4476], ["Se", "4i", 0.228, 0, 0.2347], ["Se", "4i", 0.4397, 0, 0.1252]], "relaxed_in": "r²SCAN+rVV10", "before_relaxation": {"source": "a calculated one from the Alexandria database", "space_group": "C2/m", "cell": {"a": 10.846, "b": 3.663, "c": 10.267, "beta": 112.41}, "sites": [["Co", "4i", 0.3304, 0, 0.6602], ["Pd", "2a", 0, 0, 0], ["Se", "4i", 0.1241, 0, 0.4652], ["Se", "4i", 0.2166, 0, 0.2168], ["Se", "4i", 0.4578, 0, 0.1489]]}}, "values": {"formation_energy_eV_per_atom": -0.278, "energy_above_hull_meV_per_atom": 72, "cohesive_energy_eV_per_atom": 3.68, "band_gap_eV": 0.0, "states_at_fermi_level_per_eV_per_atom": 0.33, "unenhanced_sommerfeld_coefficient_mJ_per_K2_per_mol_of_atoms": 0.78, "density_g_per_cm3": 6.54, "volume_Å3_per_atom": 19.7, "magnetic_order": "none", "dimensions_of_bonding": 2, "is_polar": false, "nearest_neighbours_Å": {"Co–Se": 2.35, "Pd–Se": 2.49}, "neighbours": {"Co": "6 Se (1 at 2.35, 3 at 2.37 and 2 at 2.38 Å) [CoSe₆ octahedron, angles 79 to 101°]", "Pd": "6 Se (2 at 2.49 and 4 at 2.51 Å) [PdSe₆ octahedron, angles 81 to 99°]", "Se1": "3 Co (1 at 2.35 and 2 at 2.38 Å)", "Se2": "2 Co at 2.37 Å and 1 Pd at 2.49 Å", "Se3": "1 Co at 2.37 Å and 2 Pd at 2.51 Å"}, "shortest_distances_of_other_pairs_Å": {"Co–Co": 3.5, "Co–Pd": 3.63, "Pd–Pd": 3.66}, "lowest_mixture_of_other_formulas": [{"formula": "CoSe2", "space_group": "Pnnm", "share_of_atoms": 0.667, "formation_energy_eV_per_atom": -0.363, "structure_is_from": "the Materials Project"}, {"formula": "PdSe2", "space_group": "P-3m1", "share_of_atoms": 0.333, "formation_energy_eV_per_atom": -0.323, "structure_is_by_analogy": true}], "energy_above_that_mixture_meV_per_atom": 72}, "notes_on_the_results": {"notes": ["In a separate calculation of its elastic constants at 0 K, a strain lowered the structure's energy, so it came out mechanically unstable. These values are for it undistorted.", "Through its 6 Se, Co shares edges with 4 Co and 2 Pd. Through its 6 Se, Pd shares edges with 4 Co and 2 Pd.", "The strongest bonds, judged by their lengths, form layers, and the shortest contact between those is Se–Se at 2.94 Å.", "The formation energy is relative to ferromagnetic fcc Co (lower in r²SCAN+rVV10 than its usual form), fcc Pd (ferromagnetic in r²SCAN+rVV10, unlike the real metal; the moments lower that metal by about 10 meV per Pd atom) and trigonal Se.", "The PdSe₂ in the mixture lies 9 meV per atom below a measured form, which is in space group Pbca (COD 1539273).", "No lower state came from starting with parallel or opposed spins."]}, "run_times": {"relaxation_and_ground_state": ["The learned potential PET-OMat, first guess at the structure, which DFT may not use (9 atoms): 7 s on 4 vCPUs (Intel Xeon).", "r²SCAN+rVV10 single point (9 atoms, 54 k-points, spin-polarised): 19 s on 4 vCPUs (AMD EPYC).", "r²SCAN+rVV10 single point, 18 runs (light settings): from 5 s (9 atoms, 320 k-points) to 56 s (18 atoms, 120 k-points, spin-polarised) on 16 vCPUs, summing to 6.2 min.", "r²SCAN+rVV10 relaxation, 3 runs (9 atoms): from 19 s (240 k-points, 6 steps) to 35 s (240 k-points, 9 steps) on 16 vCPUs (AMD EPYC), summing to 77 s.", "r²SCAN+rVV10 single point with band energies (9 atoms, 288 k-points, bands at 333 k-points): 22 s on 16 vCPUs (AMD EPYC).", "Together these used 2.1 vCPU-hours."]}}